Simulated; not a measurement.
{"formula": "Ba4CaMn2O9", "space_group": "P321", "property": "orbital make-up of the electronic states", "method": {"name": "r²SCAN+U (U = 1.7 eV on Mn), with Löwdin's projections of the states", "program": "our DFT code", "known_error": "In our tests on eleven compounds of Cr to Ni, VASP's U, which acts on other orbitals than our DFT code's, gave the d states 1 to 9 points more of the valence edge, in one made the lowest empty state another band's, and moved the d states' centre up by up to 0.4 eV and the anion's p down by up to 0.6 in the five where those were compared, while another choice of orbitals often changes a share by 10 to 60% of itself."}, "notes": ["Our DFT code projects the states on free atoms' orbitals, made orthogonal by Löwdin's method, and our own script averages over energy, so counts and shares are approximate.", "A shell's centre is the mean energy of the middle 80% of its filled states, over all its element's atoms, and its marks are the means around their 10% and 90% points. Its count includes its share of the bonds, so a formally empty shell has one too.", "What a shell has below the lowest energy that is counted, as in the 2s bands of N, O and F, is left out, so its count can be short.", "Energies are from the valence-band top, and states are counted down to −12 eV, or −17 for Ba 5p. A shell may have gaps between its marks, so its centre is a mean and needn't be a level. Weight in a distant band can pull a mark far out, and the centre too.", "The U lowers the filled states of the shell that it acts on and raises the empty ones, so these figures depend on its size.", "The shares of the highest filled and the lowest empty state are means over any states that are degenerate with them. Those within 0.3 eV can differ, since a flatter band nearby can outweigh that state.", "The rest of the states lies in shells that aren't named, such as most elements' outer s, or in no orbital, as between the atoms. Most metals' empty p shells aren't projected on, so their neighbours' counts and shares take in part of that weight.", "The empty d shells of Ba and Ca are projected on for the shares, and not for the counts.", "The d shells of Ba and Ca are wide enough to take in part of the neighbours' states, so their weight in the filled states can be too high.", "These states are calculated without spin–orbit coupling, which would split Ba 5p.", "The remaining notes are on the crystal's structure and ground state.", "In our tests on oxides, the gap in r²SCAN with a U missed measured ones by 0.5 eV on average, and was about as often too wide as too narrow.", "r²SCAN+U can choose the wrong magnetic order, or give one to a crystal that really has none."], "structure": {"cell": {"a": 10.131, "c": 8.201}, "sites": [["Ba", "3e", 0.3583, 0, 0], ["Ba", "3f", 0.3259, 0, 0.5], ["Ba", "6g", 0.0277, 0.6896, 0.7427], ["Ca", "1a", 0, 0, 0], ["Ca", "2d", "1/3", "2/3", 0.2468], ["Mn", "2c", 0, 0, 0.3427], ["Mn", "2d", "1/3", "2/3", 0.586], ["Mn", "2d", "1/3", "2/3", 0.9041], ["O", "3f", 0.8566, 0, 0.5], ["O", "6g", 0.0066, 0.1593, 0.2116], ["O", "6g", 0.181, 0.5261, 0.7457], ["O", "6g", 0.1855, 0.6793, 0.0355], ["O", "6g", 0.1851, 0.6761, 0.4568]], "relaxed_in": "r²SCAN+U (U = 1.7 eV on Mn)", "starting_structure": "a guess, made by putting other elements into another crystal's structure, and relaxing or resizing it with learned potentials"}, "values": {"filled_shells": {"Ba 5p": {"electrons_per_atom": 5.9, "centre_eV": -10.55, "lower_mark_eV": -11.0, "upper_mark_eV": -9.5}, "Mn 3d": {"electrons_per_atom": 4.8, "centre_eV": -3.26, "lower_mark_eV": -4.7, "upper_mark_eV": -0.6}, "O 2p": {"electrons_per_atom": 5.2, "centre_eV": -1.57, "lower_mark_eV": -3.7, "upper_mark_eV": -0.2}}, "shares_within_0.3_eV_of_the_valence_band_top_percent": {"O 2p": 87, "Mn 3d": 7, "Ba 5d": 3, "Ca 3d": 1, "the rest": 3}, "shares_within_0.3_eV_of_the_conduction_band_bottom_percent": {"Mn 3d": 52, "O 2p": 35, "Ba 5d": 7, "the rest": 6}, "shares_of_the_highest_filled_state_percent": {"O 2p": 91, "Mn 3d": 4, "Ba 5d": 2, "the rest": 3}, "shares_of_the_lowest_empty_state_percent": {"Mn 3d": 50, "O 2p": 34, "Ba 5d": 10, "the rest": 6}}, "ground_state": {"method": "r²SCAN+U", "program": "our DFT code", "energy_above_hull_meV_per_atom": 0, "magnetic_order": "antiferromagnetic"}, "notes_on_the_results": {"notes": ["The highest energy at which Ba 5p holds most of the states is −10.08 eV, and the next band begins 5.05 eV above that."]}, "run_times": {"this_property": ["Our DFT code, r²SCAN+U single point with density of states, 2 runs (48 atoms, 3×3×3 k-mesh, 7×7×7 k-mesh for the density of states, spin-polarised): 14 to 16 min each on 16 vCPUs (AMD EPYC).", "Of these, the runs added for the analysis of the shells (methods run: r²SCAN+U) used 3.6 vCPU-hours.", "Of these, the runs added for the analysis of the band edges (methods run: r²SCAN+U) used 4.1 vCPU-hours.", "A calculation may also rest on runs that weren't added for it."]}}